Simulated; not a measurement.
{"formula": "Fe(C10H6O2N)2(C2H6O)2·4H2O", "space_group": "P-1", "property": "a calculation that gave no result", "of": {"calculation": "a calculation of field gradients", "settings": {"element": "N", "spin_orbit": false}}, "method": {"name": "a calculation of field gradients, for the crystal as relaxed in r²SCAN+rVV10", "program": "dft"}, "notes": ["The remaining notes are on the crystal's structure and ground state.", "Without a U, the gap in r²SCAN+rVV10 of a compound with moments on an open d shell can be several times too narrow.", "r²SCAN+rVV10 can choose the wrong magnetic order, or give one to a crystal that really has none."], "caution": "The crystal's structure or ground state is in some doubt; see the notes after the results.", "structure": {"cell": {"a": 7.209, "b": 8.744, "c": 10.788, "alpha": 78.34, "beta": 72.59, "gamma": 70.5}, "sites": [["N", "2i", 0.1012, 0.2212, 0.9372], ["H", "2i", -0.0172, 0.0511, 0.6371], ["H", "2i", 0.1218, 0.2634, 0.3938], ["H", "2i", 0.1467, 0.7179, 0.7133], ["H", "2i", 0.1788, 0.727, 0.1884], ["H", "2i", 0.193, 0.9938, 0.5415], ["H", "2i", 0.2079, 0.9339, 0.7613], ["H", "2i", 0.2862, 0.4839, 0.3404], ["H", "2i", 0.2729, 0.6853, 0.4616], ["H", "2i", 0.37, 0.8991, 0.8431], ["H", "2i", 0.3337, 0.9722, 0.3052], ["H", "2i", 0.3378, 0.2111, 0.6017], ["H", "2i", 0.357, 0.5697, 0.8663], ["H", "2i", 0.3571, 0.409, 0.5373], ["H", "2i", 0.4544, 0.32, 0.0247], ["H", "2i", 0.4954, 0.2426, 0.4434], ["H", "2i", 0.4322, 0.7088, 0.3027], ["Fe", "1a", 0, 0, 0], ["C", "2i", 0.0458, 0.3555, 0.8509], ["C", "2i", 0.0739, 0.3684, 0.3251], ["C", "2i", 0.0756, 0.6211, 0.7333], ["C", "2i", 0.1082, 0.63, 0.21], ["C", "2i", 0.1382, 0.4843, 0.8226], ["C", "2i", 0.1666, 0.4943, 0.2953], ["C", "2i", 0.2432, 0.215, 0.9956], ["C", "2i", 0.2889, 0.471, 0.8859], ["C", "2i", 0.2898, 0.0703, 0.0938], ["C", "2i", 0.3413, 0.336, 0.9725], ["C", "2i", 0.38, 0.7504, 0.3999], ["C", "2i", 0.4424, 0.2794, 0.5422], ["O", "2i", 0.1279, 0.0289, 0.6289], ["O", "2i", 0.1973, 0.9645, 0.1089], ["O", "2i", 0.2426, 0.8801, 0.8453], ["O", "2i", 0.2668, 0.9198, 0.3895], ["O", "2i", 0.4127, 0.0594, 0.1587]], "relaxed_in": "r²SCAN+rVV10", "starting_structure": "a measured one from the Crystallography Open Database"}, "ground_state": {"method": "r²SCAN+rVV10", "program": "dft", "energy_above_hull_meV_per_atom": 132, "magnetic_order": "ferromagnetic", "kind_of_order_is_decided_in_this_method": false}, "notes_on_the_results": {"notes": ["The electrons settled in another state when they were calculated again.", "The remaining notes are on the crystal's structure and ground state.", "Its volume ends 8% smaller than in the measured structure from which it began. The calculation leaves out thermal and zero-point expansion.", "The magnetic order is undecided, since the lowest states are too close to rank with confidence. The spins lie 7.2 Å or more apart and hardly couple, so they would be paramagnetic at all but the lowest temperatures.", "The gap depends on the order: in r²SCAN+rVV10 and on the same k-points, another state, with opposed spins and no net moment, has a gap that is 0.07 eV wider."]}, "run_times": {"this_calculation": ["r²SCAN+rVV10 single point with electric field gradients, 2 runs (69 atoms, 72 k-points, spin-polarised): 5.8 to 8.1 min each on 16 vCPUs (Intel Xeon).", "r²SCAN+rVV10 single point with electric field gradients (69 atoms, 72 k-points, spin-polarised): 5.1 min on 32 vCPUs (Intel Xeon).", "Together these used 6.4 vCPU-hours."]}}